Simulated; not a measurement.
{"formula": "Sc2PdCuGa4", "space_group": "Amm2", "property": "optical response and colour of a metal", "method": {"name": "r²SCAN", "program": "dft", "known_error": "In our tests on 21 metals, its reflectance near 633 nm missed the measured one by 4 percentage points in the median, but by 19 to 28 in copper, TiN and AuAl₂, and in an earlier test by 38 in VN."}, "notes": ["The spectrum is that of independent particles, without local fields or spin–orbit coupling. The free electrons' damping isn't calculated, but taken as 0.1 eV. The transitions between bands are smeared by 0.1 eV, and their lifetimes, which would smooth peaks and dips, are left out.", "A reflectance is a flat surface's at normal incidence, and the colour is that of its mirror reflection in daylight. They and ε are means over polarisations. The film is free-standing and has that mean ε, and the sunlight is AM1.5G. The sphere is far smaller than the wavelength, and a value for a range is a mean over photon energy.", "The lowest plasmon is taken as the first energy at which ε₁ rises through zero with an ε₂ under 2, or under 5 if that zero is sharp. The strongest peak of energy loss can lie far higher. Over 8 eV ε₁ often grazes zero, so the plasmon can be many eV wide, and another zero could have counted. Its energy hasn't been tested against measurement."], "values": {"unscreened_plasma_energy_of_free_electrons_eV": 3.38, "least_unscreened_plasma_energy_over_polarisations_eV": 2.41, "polarisation_of_plasmon_and_onset": "along b", "lowest_plasmon_eV": 14.34, "interband_onset_eV": null, "reflectance_percent": {"450 nm": 51, "550 nm": 54, "633 nm": 56, "650 nm": 56}, "permittivity_at_633_nm": {"ε1": 0.6, "ε2": 25}, "interband_ε2": {"0.5 eV": 42, "0.75 eV": 30, "1 eV": 37, "1.25 eV": 32, "1.5 eV": 30, "2 eV": 24, "3 eV": 14, "5 eV": 9.7}, "colour_CIELAB": {"L*": 79, "a*": 1, "b*": 4, "C*": 4}, "sunlight_absorbed_by_an_opaque_piece_percent": 44, "daylight_through_a_10_nm_film_percent": 22, "width_of_hyperbolic_range_eV": 0.0, "absorption_of_a_small_sphere_in_water_um2_per_um3": {"400 to 700 nm": 14, "700 to 1350 nm": 4.4}, "mean_interband_ε2_from_800_to_2500_nm": 33}, "structure": {"cell": {"a": 6.405, "b": 4.183, "c": 9.737}, "sites": [["Sc", "2a", 0, 0, 0], ["Sc", "2b", 0.5, 0, 0.1642], ["Pd", "2a", 0, 0, 0.2859], ["Cu", "2b", 0.5, 0, 0.8786], ["Ga", "4c", 0.2051, 0, 0.7107], ["Ga", "4c", 0.3036, 0, 0.4542]], "relaxed_in": "r²SCAN", "starting_structure": "a calculated one from the Open Quantum Materials Database"}, "ground_state": {"method": "r²SCAN", "program": "dft", "energy_above_hull_meV_per_atom": 4, "magnetic_order": "none"}, "notes_on_the_results": {"notes": ["The free electrons' plasma energy is 3.38 eV (2.4 along a, 3.8 along b and 3.7 along c). The plasmon is given for light polarised along b, where the crystal conducts best. That polarisation's ε₁ first rises through zero at 0.84 eV, but with an ε₂ of 23 that is too damped to count as a plasmon. The lowest zero that is sharp, or has little loss, is the plasmon at 14.34 eV.", "For light polarised along b, the ε₂ of the transitions between bands is already over 1 at 0.3 eV, the lowest energy that is looked at, so no onset is given. A clear window, in which it stays under 1 just above the plasmon, is looked for only where the plasmon lies under 5 eV.", "At 633 nm, by axis, ε is 0.09 + 25i along a, 5.8 + 20i along b and −4.1 + 29i along c. Depending on the polarisation, it reflects 57% along a, 50% along b and 62% along c, a contrast of 12 points.", "The absorption of a small sphere of it in water has no strong, clear peak between 0.5 and 5 eV, but rises to 53 μm² per μm³ by 5 eV. The sphere's plasmon needs ε₁ near −3.5 and a small ε₂.", "From 1.52 eV to 3.93 eV, ε₁ is negative for one polarisation and positive for another, and that is the widest of several such stretches. But to count as hyperbolic it has to be larger in size than ε₂ in both, and no such range is 0.05 eV wide. Within that stretch it comes nearest at 3.07 eV, where ε is 2.7 + 17i along a, 4.9 + 14i along b and −4.2 + 12i along c."]}, "run_times": {"this_property": ["r²SCAN single point with independent-particle optics (8 atoms, 540 k-points, 270-point k-mesh for the optics, 112 bands, k·p interpolation between the k-points): 1.8 min on 4 vCPUs (AMD EPYC)."]}}